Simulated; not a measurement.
{"series": "infrared bands: on α-cristobalite SiO₂(101) with 4.9 single silanols per nm²: first MoOCl₄ binds at O–H and loses Cl as HCl; and in this step HY replaces the grafted group's Cl with Y, releasing HCl", "what_changes": "the molecule HY", "about": "These values are gathered from the members' own records, and the series may have further members that aren't given here. A pair of members is compared in the methods that have both. The methods disagree on it if two put it in opposite orders, each by more than any stated margin, and it's otherwise too close to tell if one is within that margin. Signs are counted likewise. A percentage is null where the mean size is within the margin. Agreement between methods doesn't show that they're right.", "quantities": [{"quantity": "the harmonic wavenumber of the highest heavy-atom stretch of O on A and M, after the step, in cm⁻¹", "methods_and_checks": ["Plane-wave PAW DFT on slabs in VASP 6.6.1, with each method's force constants at its own minimum, for the atoms around the named group alone. In the quantity's name, M stands for an added group's central atom, A for one of the face's own atoms other than C, N, O or a chalcogen, and Hal for a halogen. A mean is over r²SCAN+rVV10's modes of that motion, by our code's assignment, whatever their phase or intensity, so neither it nor a highest mode need be where a member's band peaks. The other methods' modes are matched to those. Anharmonicity, which these values lack, lowers a stretch of H by about 4%, or more if it's hydrogen-bonded. Against 27 measured bands of groups on oxides and nitrides, mostly as powders or films, r²SCAN+rVV10's wavenumbers (with anharmonicity for stretches of H, and otherwise harmonic) are a median 1.5% off, or 27 cm⁻¹, with 11 too high. 25 are within 6%, and the worst is 9% off. Of 24 differences of 20 cm⁻¹ or more between like bands, 19 have the right sign, and their median error is 60%. 2 more measured bands couldn't be matched with a calculated one. 1 hadn't finished, and couldn't turn the verdict. That missed our marks, which were a median of 2.5%, nine in ten within 6%, four signs in five, and differences to 50%."], "members": [{"member": "H₂O", "note": "Here it's the highest heavy-atom stretch of O on Mo and Si.", "r²SCAN+rVV10": 997.0, "rev-vdW-DF2": 973.0, "PBEsol": 987.0}, {"member": "NH₃", "note": "Here it's the highest heavy-atom stretch of O on Mo and Si.", "r²SCAN+rVV10": 1013.0, "rev-vdW-DF2": 988.0, "PBEsol": 999.0}], "agreement": {"margin": 10.0, "all methods": {"on_each_member's_sign": {"agree": 2, "disagree": 0}, "on_each_pair's_order": {"agree": 1, "disagree": 0}}, "rev-vdW-DF2 against r²SCAN+rVV10": {"on_each_member's_sign": {"agree": 2, "disagree": 0}, "on_each_pair's_order": {"agree": 1, "disagree": 0}, "mean_difference": -24.5, "mean_absolute_difference_as_percent_of_the_mean_size": 2.4, "mean_absolute_difference_in_changes_between_members_as_percent_of_their_mean_size": 6.2}, "PBEsol against r²SCAN+rVV10": {"on_each_member's_sign": {"agree": 2, "disagree": 0}, "on_each_pair's_order": {"agree": 1, "disagree": 0}, "mean_difference": -12.0, "mean_absolute_difference_as_percent_of_the_mean_size": 1.2, "mean_absolute_difference_in_changes_between_members_as_percent_of_their_mean_size": 25.0}}}, {"quantity": "the harmonic wavenumber of the highest heavy-atom stretch of O on M, after the step, in cm⁻¹", "methods_and_checks": ["Plane-wave PAW DFT on slabs in VASP 6.6.1, with each method's force constants at its own minimum, for the atoms around the named group alone. In the quantity's name, M stands for an added group's central atom, A for one of the face's own atoms other than C, N, O or a chalcogen, and Hal for a halogen. A mean is over r²SCAN+rVV10's modes of that motion, by our code's assignment, whatever their phase or intensity, so neither it nor a highest mode need be where a member's band peaks. The other methods' modes are matched to those. Anharmonicity, which these values lack, lowers a stretch of H by about 4%, or more if it's hydrogen-bonded. Against 27 measured bands of groups on oxides and nitrides, mostly as powders or films, r²SCAN+rVV10's wavenumbers (with anharmonicity for stretches of H, and otherwise harmonic) are a median 1.5% off, or 27 cm⁻¹, with 11 too high. 25 are within 6%, and the worst is 9% off. Of 24 differences of 20 cm⁻¹ or more between like bands, 19 have the right sign, and their median error is 60%. 2 more measured bands couldn't be matched with a calculated one. 1 hadn't finished, and couldn't turn the verdict. That missed our marks, which were a median of 2.5%, nine in ten within 6%, four signs in five, and differences to 50%."], "members": [{"member": "H₂O", "note": "Here it's the highest heavy-atom stretch of O on Mo.", "r²SCAN+rVV10": 1059.0, "rev-vdW-DF2": 1026.0, "PBEsol": 1035.0}, {"member": "H₂S", "note": "Here it's the highest heavy-atom stretch of O on Mo.", "r²SCAN+rVV10": 1044.0, "rev-vdW-DF2": 1006.0, "PBEsol": 1025.0}, {"member": "NH₃", "note": "Here it's the highest heavy-atom stretch of O on Mo.", "r²SCAN+rVV10": 1065.0, "rev-vdW-DF2": 1029.0, "PBEsol": 1047.0}], "agreement": {"margin": 10.0, "all methods": {"on_each_member's_sign": {"agree": 3, "disagree": 0}, "on_each_pair's_order": {"agree": 1, "disagree": 0, "too_close_to_tell": 2}}, "rev-vdW-DF2 against r²SCAN+rVV10": {"on_each_member's_sign": {"agree": 3, "disagree": 0}, "on_each_pair's_order": {"agree": 2, "disagree": 0, "too_close_to_tell": 1}, "mean_difference": -35.7, "mean_absolute_difference_as_percent_of_the_mean_size": 3.4, "mean_absolute_difference_in_changes_between_members_as_percent_of_their_mean_size": 23.8}, "PBEsol against r²SCAN+rVV10": {"on_each_member's_sign": {"agree": 3, "disagree": 0}, "on_each_pair's_order": {"agree": 1, "disagree": 0, "too_close_to_tell": 2}, "mean_difference": -20.3, "mean_absolute_difference_as_percent_of_the_mean_size": 1.9, "mean_absolute_difference_in_changes_between_members_as_percent_of_their_mean_size": 28.6}}}, {"quantity": "the harmonic wavenumber of the highest heavy-atom stretch of Hal on M, after the step, in cm⁻¹", "methods_and_checks": ["Plane-wave PAW DFT on slabs in VASP 6.6.1, with each method's force constants at its own minimum, for the atoms around the named group alone. In the quantity's name, M stands for an added group's central atom, A for one of the face's own atoms other than C, N, O or a chalcogen, and Hal for a halogen. A mean is over r²SCAN+rVV10's modes of that motion, by our code's assignment, whatever their phase or intensity, so neither it nor a highest mode need be where a member's band peaks. The other methods' modes are matched to those. Anharmonicity, which these values lack, lowers a stretch of H by about 4%, or more if it's hydrogen-bonded. Against 27 measured bands of groups on oxides and nitrides, mostly as powders or films, r²SCAN+rVV10's wavenumbers (with anharmonicity for stretches of H, and otherwise harmonic) are a median 1.5% off, or 27 cm⁻¹, with 11 too high. 25 are within 6%, and the worst is 9% off. Of 24 differences of 20 cm⁻¹ or more between like bands, 19 have the right sign, and their median error is 60%. 2 more measured bands couldn't be matched with a calculated one. 1 hadn't finished, and couldn't turn the verdict. That missed our marks, which were a median of 2.5%, nine in ten within 6%, four signs in five, and differences to 50%."], "members": [{"member": "H₂O", "note": "Here it's the highest heavy-atom stretch of Cl on Mo.", "r²SCAN+rVV10": 364.0, "rev-vdW-DF2": 353.0, "PBEsol": 357.0}, {"member": "NH₃", "note": "Here it's the highest heavy-atom stretch of Cl on Mo.", "r²SCAN+rVV10": 349.0, "rev-vdW-DF2": 336.0, "PBEsol": 344.0}], "agreement": {"margin": 10.0, "all methods": {"on_each_member's_sign": {"agree": 2, "disagree": 0}, "on_each_pair's_order": {"agree": 1, "disagree": 0}}, "rev-vdW-DF2 against r²SCAN+rVV10": {"on_each_member's_sign": {"agree": 2, "disagree": 0}, "on_each_pair's_order": {"agree": 1, "disagree": 0}, "mean_difference": -12.0, "mean_absolute_difference_as_percent_of_the_mean_size": 3.4, "mean_absolute_difference_in_changes_between_members_as_percent_of_their_mean_size": 13.3}, "PBEsol against r²SCAN+rVV10": {"on_each_member's_sign": {"agree": 2, "disagree": 0}, "on_each_pair's_order": {"agree": 1, "disagree": 0}, "mean_difference": -6.0, "mean_absolute_difference_as_percent_of_the_mean_size": 1.7, "mean_absolute_difference_in_changes_between_members_as_percent_of_their_mean_size": 13.3}}}]}